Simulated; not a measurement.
{"formula": "AgCl2F2", "space_group": "P4/mbm", "property": "magnetic ground state among collinear orders", "method": {"name": "r²SCAN+rVV10", "program": "dft", "known_error": "On insulators without a U in our tests, it told rightly whether a magnet has a net moment or is an antiferromagnet in 124 of 135, missed measured ordered moments by 0.4 μB on average, and gave an order to 9 of 22 that really have none. Its competing phases and elements may have used any of our builds. Put on one zero, their energies agreed within 0.13 meV per atom in nine of ten, but about one magnetic run in fifty ended in another state."}, "notes": ["The moments are spins alone, and a site's is that within a sphere whose radius is about 0.4 of its atom's shortest bond.", "Without a U, the gap in r²SCAN+rVV10 of a compound with moments on an open d shell can be several times too narrow."], "caution": "Some of these results are doubtful; see the notes after them.", "structure": {"cell": {"a": 5.674, "c": 5.631}, "sites": [["Ag", "2a", 0, 0, 0], ["Cl", "4h", 0.1243, 0.6243, 0.5], ["F", "4g", 0.3119, 0.8119, 0]], "relaxed_in": "r²SCAN+rVV10", "starting_structure": "a calculated one from the Alexandria database"}, "values": {"magnetic_order": "antiferromagnetic", "kind_of_order_is_decided_in_this_method": true, "net_moment_μB_per_formula_unit": 0.0, "site_moments_μB": {"Ag": [0.39, -0.39]}, "list_of_orders": [{"order": "spins opposed in all of the Ag–Ag pairs at 4.02 Å and all at 5.63 Å", "energy_meV_per_magnetic_atom": -35}, {"order": "the ground state's order (spins opposed in all of the Ag–Ag pairs at 4.02 Å and none at 5.63 Å)", "energy_meV_per_magnetic_atom": -35}, {"order": "spins opposed in half of the Ag–Ag pairs at 4.02 Å and none at 5.63 Å (0.3 μB on Ag)", "energy_meV_per_magnetic_atom": -2.0}, {"order": "parallel spins (0.1 μB on Ag)", "energy_meV_per_magnetic_atom": 0}]}, "ground_state": {"method": "r²SCAN+rVV10", "program": "dft", "energy_above_hull_meV_per_atom": 78}, "notes_on_the_results": {"notes": ["By their coarse meshes of k-points, the list's energies can be several meV off.", "Spins are opposed in all of the Ag–Ag pairs at 4.01 Å and in none at 5.63 Å. The spins form alternating (100) layers, 2.8 Å apart. The pairs that F bridges at over 140° are Ag–F–Ag at 4.01 Å (152°), all opposed.", "This is the lowest state found from 15 collinear starts. The list's distances and energies, per Ag, are from rougher runs with fewer k-points, on the structure relaxed from parallel spins. With the two compared states relaxed and with the full k-points, this state lies 50 meV per Ag below parallel spins. The order that is lowest in the list has no final run to set against this one, so the pattern of the opposed spins is in doubt. The list leaves out further states, from +4.4 up. In the list, the states at −2.0 and 0 are metals."]}}